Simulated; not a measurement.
{"subject": "A step of wet etching: the Ta–O bond of TaO(OH)₂–OTaO(OH)₂, attacked in water by OH⁻, with 2 further water molecules", "context": "The cluster is a free molecule that stands for one site of Ta₂O₅, with no lattice to hold it. A metal starts with at most four neighbours here, fewer than it has in many solids, and so may react far more easily than its film. Its levels include its uptake of water, which is taken to be fast, so they aren't like for like with a nonmetal's. It can take up only the case's own few waters, which it shares with any second metal, so it may still have too few. The etchant is met in TMAH, KOH and ammonia baths. Clusters and etchants are crossed systematically, so this needn't be a workable etch, and one step's rate isn't a film's etch rate.", "cluster_smiles": "[O]=[Ta]([OH])([OH])[O:2][Ta:1](=[O])([OH])[OH]", "etchant_smiles": "[OH-:3]", "numbered_atoms": "1 is the centre, 2 leaves it, and 3 or an atom like it attacks. Protons on N, O, S and halogens are free to move, so the names are of the starting forms.", "total_charge": -1, "method": {"search": "A learned potential (OrbMol-v2), with a correction for the solvent that we fitted to DFT, searched at random for the complexes, intermediates and saddles, with protons passing directly or by way of the other molecules. It kept only paths on which the named etchant breaks the named bond, though a water may bind the centre too, and which leave the cluster's other bonds whole. So an attack by another of the molecules, on another bond or on a capping group may be faster. It also left out structures with a further bridge to a metal, which can be much lower. Most of that search ran on a quicker network that we taught to copy the potential, which then refined the lowest. A second search tried more of the waters on each metal, and other ways of sharing them and their protons, at the minima and saddles of the likelier paths, and a third did so again at those that then seemed to decide the barrier. DFT converged those that seemed clearly lower, and ωB97M-V chose among them. B3LYP-D4 binds each of a metal's ligands about 10 kJ/mol more weakly than ωB97M-V. That, and its liking for H₃O⁺, were then allowed for in choosing those forms, the paths and the side wells. All structures are closed shells, so no path by way of radicals, or of the solid's own electrons and holes, was searched.", "structures_and_vibrations": "B3LYP-D4 in PySCF, in a C-PCM continuum of water with SMD's radii (but at least 2 Å for metals), then converged the lowest candidates, followed each saddle downhill to both its ends by relaxations in short steps, and gave the vibrations, by differences of its forces. Its basis is def2-SVP on H to F, and def2-TZVP on heavier atoms without the main groups' f functions, with diffuse functions on N, chalcogens and halogens. Every structure, vibration and energy here is from DFT or beyond. ", "energies": "Final energies are single points by PySCF, in the def2-TZVPD basis with density fitting, in SMD's continuum of water at 25 °C, with SMD18's radii for Br and I and at least 2 Å for each metal. Elements past Kr have def2's scalar-relativistic core potentials, and there is no other relativity, no spin–orbit coupling and no counterpoise correction. The second continuum is C-PCM, with 1.2 times the van der Waals radii (1.32 Å for H, and at least 2.4 Å for metals) and no surface tensions. The values in a vacuum are on the same structures. There most ions with two or more negative charges don't bind their last electrons, which only the basis holds in. CCSD(T) is a composite estimate of its basis limit in a vacuum, with ωB97M-V's solvation energy added: Hartree–Fock in quadruple zeta, MP2's correlation extrapolated from triple and quadruple zeta (both by PySCF), and Psi4's DLPNO-CCSD(T) less its local MP2 in triple zeta, with its normal cut-offs, but for a tight one on pairs and looser ones on triples. The bases are jun-cc-pV(n+d)Z for H, B to F and Al to Cl, cc-pwCVnZ for the d block, and aug-cc-pwCVnZ less its highest diffuse shell for the heavier p block, with core potentials from Cu on. The d block's outer cores and the heavier p block's d shells are correlated, and other cores are frozen. On 14 small reactions of ours, the local approximation was 0.014 eV (0.6% of their mean size) from canonical CCSD(T) on average, and at most 0.04 eV (3%), and bound every complex a little too weakly.", "charges_and_bond_orders": "Charges, Wiberg's bond orders (both in intrinsic atomic orbitals) and frontier levels are ωB97M-V's in SMD. Atoms are numbered by their lines in that point's own structure, and angles are in degrees.", "free_energies": "A free energy adds to each method's energy the zero-point and thermal terms of a rigid rotor and harmonic oscillator, with Grimme's free-rotor entropy for soft modes, at 1 mol/L. Each state is the lowest arrangement that was found for it, with no symmetry number or entropy of conformers, so values are for one bond. Changes of conformer and of hydrogen bonds, the moves of protons away from an intermediate's centre or within the reactants' and products' complexes, and a metal's uptake of water are all taken to be fast.", "barriers_and_rates": "The barrier is the largest rise in free energy along the path, from the separate reactants, their complex, or any intermediate that is reached before that rise's top. B3LYP-D4, with estimated thermal terms, judges which minima off the path are so reached. But where such a minimum seemed deep enough to raise the barrier, and its way in lay within about 30 kJ/mol of that top, ωB97M-V at 25 °C settles it for all methods. Every method's barrier is along the path that is lowest by ωB97M-V, which needn't be its own lowest. Rates are Eyring's, with no tunnelling or recrossing. The continuum is that of pure water at 25 °C at every temperature, which is a rough stand-in for a hot or concentrated bath, and its own entropy is counted in the energy. Bringing molecules together costs a gas's entropy here, so a barrier from the separate reactants probably grows too fast with temperature, by roughly 15 kJ/mol in 100 K, and these rates give no reliable activation energy."}, "known_errors": "These calculations missed their check against measurements, in every method. On 31 measured rates of molecules in water, ωB97M-V's barriers are 13 kJ/mol (17%) off on average, which is over a hundredfold in rate. It orders 49 of 53 clearly different pairs of molecules' rates rightly, but its differences are about as far off as the measured ones are large. Against 19 etch rates of Si, Ge and their compounds, each taken as one site's barrier, it's 27 kJ/mol (30%) off, and orders only 16 of 21 clear pairs rightly, so it doesn't predict selectivities. Its 22 activation energies are 30 kJ/mol (51%) too low on average. No molecule tested an oxidation, fluoride's attack on Si, or any bond of Si or Ge but Si–O, and nothing tested HfO₂, ZrO₂, a low-k film or any III–V compound but AlN. For metals, ωB97M-V's barriers are 15 kJ/mol (29%) too low on average for eight exchanges on dissolved Al and Ga. Against nine etch rates of metals' oxides they are 44 (54%) too low, and order only 8 of 14 clear pairs rightly. Water's own path also runs in such a bath, so a barrier above water's doesn't mean that this etchant slows the step. In our own tests, three new searches in place of the one, with an earlier and less thorough way of following them up, moved 102 barriers by 4 kJ/mol (6%) on average, 13 of them by over 10, and by at most 26. Converging and vibrating the structures again in a triple-zeta basis on every atom moved 21 smaller cases' barriers by 1.2 kJ/mol (1.4%) on average, and by at most 4. The forces leave out the grid's response. Adding it, on a finer grid, moved 34 structures' free energies by 0.3 kJ/mol on average (0.4% of a typical barrier), and by at most 3.", "separate_reactants": {"about": "The zero of every level is the cluster alone at 1 mol/L, and the etchant together with its waters at 1 mol/L, each in the continuum. Its metal has taken up no more water there, so the other levels include any that it then binds.", "cluster": {"centre": "Ta6", "centre's_charge": 2.02, "centre's_neighbours": [{"atoms": "Ta6–O5", "group": "O(Ta), which leaves", "length_ang": 1.925, "bond_order": 0.86, "charge": -0.82, "hydrogen_bonds_accepted": 0}, {"atoms": "Ta6–O7", "group": "O", "length_ang": 1.758, "bond_order": 1.72, "charge": -0.82, "hydrogen_bonds_accepted": 0, "angle_from_the_leaving_atom": 108}, {"atoms": "Ta6–O8", "group": "OH", "length_ang": 1.923, "bond_order": 0.92, "charge": -0.82, "hydrogen_bonds_accepted": 0, "angle_from_the_leaving_atom": 110}, {"atoms": "Ta6–O9", "group": "OH", "length_ang": 1.923, "bond_order": 0.91, "charge": -0.82, "hydrogen_bonds_accepted": 0, "angle_from_the_leaving_atom": 110}], "highest_filled_eV": -11.182, "lowest_empty_eV": 0.544}, "etchant_with_its_waters": {"molecules": "OH⁻ + 2 H₂O", "highest_filled_eV": -9.597}}, "mechanism": "hydrolysis, in which the metal's uptake of water isn't counted as a step of its own", "lowest_path_found": [{"point": "the reactants' complex", "molecules": "Ta₂H₉O₁₀⁻", "free_energy_at_25_C_kJ_per_mol": {"ωB97M-V": -125.0, "PBE0-D3(BJ)": -104.2, "r²SCAN-D4": -121.4, "LC-ωPBE-D3(BJ)": -119.8, "ωB97M-V in C-PCM": -172.6}, "energy_without_thermal_terms_by_ωB97M-V_kJ_per_mol": -208.3, "centre": "Ta6", "centre's_charge": 1.95, "centre's_neighbours": [{"atoms": "Ta6–O5", "group": "O(Ta), which leaves", "length_ang": 1.952, "bond_order": 0.82, "charge": -0.86, "hydrogen_bonds_accepted": 0}, {"atoms": "Ta6–O7", "group": "OH", "length_ang": 2.052, "bond_order": 0.6, "charge": -0.86, "hydrogen_bonds_accepted": 1, "angle_from_the_leaving_atom": 82}, {"atoms": "Ta6–O8", "group": "OH", "length_ang": 1.987, "bond_order": 0.78, "charge": -0.87, "hydrogen_bonds_accepted": 0, "angle_from_the_leaving_atom": 156}, {"atoms": "Ta6–O9", "group": "O", "length_ang": 1.795, "bond_order": 1.5, "charge": -0.87, "hydrogen_bonds_accepted": 1, "angle_from_the_leaving_atom": 101}, {"atoms": "Ta6–O11", "group": "OH", "length_ang": 1.998, "bond_order": 0.74, "charge": -0.9, "hydrogen_bonds_accepted": 0, "angle_from_the_leaving_atom": 89}]}, {"point": "saddle 1", "what": "Between the two ends of its descents, Ta6–O5 breaks and H16 moves from O8 to O10.", "unstable_mode_per_cm": "84i", "that_mode_mostly_changes": ["O5–Ta6"], "free_energy_at_25_C_kJ_per_mol": {"ωB97M-V": -76.8, "PBE0-D3(BJ)": -61.4, "r²SCAN-D4": -77.2, "LC-ωPBE-D3(BJ)": -72.5, "ωB97M-V in C-PCM": -115.0}, "energy_without_thermal_terms_by_ωB97M-V_kJ_per_mol": -157.4, "note": "By ωB97M-V, with the thermal terms, it lies under a neighbouring minimum, and so is no barrier from that side.", "centre": "Ta6", "centre's_charge": 1.91, "centre's_neighbours": [{"atoms": "Ta6–O5", "group": "OH(Ta), which leaves", "length_ang": 3.044, "bond_order": 0.05, "charge": -0.84, "hydrogen_bonds_accepted": 0}, {"atoms": "Ta6–O7", "group": "O", "length_ang": 1.775, "bond_order": 1.66, "charge": -0.84, "hydrogen_bonds_accepted": 0, "angle_from_the_leaving_atom": 171}, {"atoms": "Ta6–O8", "group": "OH", "length_ang": 2.079, "bond_order": 0.55, "charge": -0.86, "hydrogen_bonds_accepted": 1, "angle_from_the_leaving_atom": 82}, {"atoms": "Ta6–O9", "group": "OH", "length_ang": 1.964, "bond_order": 0.82, "charge": -0.88, "hydrogen_bonds_accepted": 0, "angle_from_the_leaving_atom": 83}, {"atoms": "Ta6–O11", "group": "OH", "length_ang": 1.985, "bond_order": 0.78, "charge": -0.87, "hydrogen_bonds_accepted": 0, "angle_from_the_leaving_atom": 74}, {"atoms": "Ta6–O12", "group": "OH", "length_ang": 2.034, "bond_order": 0.64, "charge": -0.9, "hydrogen_bonds_accepted": 1, "angle_from_the_leaving_atom": 62}], "other_changing_bonds": [{"atoms": "O8–H16", "length_ang": 1.495, "bond_order": 0.21}, {"atoms": "O10–H16", "length_ang": 1.039, "bond_order": 0.62}]}, {"point": "the products' complex", "molecules": "TaH₅O₅ + TaH₄O₅⁻", "free_energy_at_25_C_kJ_per_mol": {"ωB97M-V": -75.0, "PBE0-D3(BJ)": -62.4, "r²SCAN-D4": -76.5, "LC-ωPBE-D3(BJ)": -71.9, "ωB97M-V in C-PCM": -107.2}, "energy_without_thermal_terms_by_ωB97M-V_kJ_per_mol": -150.0, "centre": "Ta6", "centre's_charge": 1.93, "centre's_neighbours": [{"atoms": "Ta6–O5", "group": "OH(Ta), which leaves", "length_ang": 3.714, "bond_order": 0, "charge": -0.82, "hydrogen_bonds_accepted": 0}, {"atoms": "Ta6–O7", "group": "O", "length_ang": 1.777, "bond_order": 1.65, "charge": -0.85, "hydrogen_bonds_accepted": 0}, {"atoms": "Ta6–O8", "group": "OH", "length_ang": 1.996, "bond_order": 0.75, "charge": -0.89, "hydrogen_bonds_accepted": 0}, {"atoms": "Ta6–O9", "group": "OH", "length_ang": 1.96, "bond_order": 0.84, "charge": -0.87, "hydrogen_bonds_accepted": 0}, {"atoms": "Ta6–O11", "group": "OH", "length_ang": 2.041, "bond_order": 0.63, "charge": -0.88, "hydrogen_bonds_accepted": 1}, {"atoms": "Ta6–O12", "group": "OH", "length_ang": 2.044, "bond_order": 0.62, "charge": -0.87, "hydrogen_bonds_accepted": 1}]}], "barrier": {"at_25_C_kJ_per_mol": {"ωB97M-V": 50.0, "PBE0-D3(BJ)": 42.8, "r²SCAN-D4": 44.9, "LC-ωPBE-D3(BJ)": 47.9, "ωB97M-V in C-PCM": 65.3}, "range_over_the_methods_kJ_per_mol": 22.5, "that_range_as_percent_of_ωB97M-V's_barrier": 45, "by_ωB97M-V_it_runs": "from the reactants' complex to the products' complex", "its_parts_by_ωB97M-V_kJ_per_mol": {"energy_in_a_vacuum": 40.3, "the_continuum": 18.0, "zero_point_energy": -6.4, "thermal_enthalpy": -0.1, "minus_T_times_entropy": -1.8}, "the_same_rise_by_the_structures'_B3LYP-D4_kJ_per_mol": 40.8}, "rates": [{"celsius": 25, "barrier_by_ωB97M-V_kJ_per_mol": 50.0, "log10_of_the_rate_per_second_with_1_mol_per_L_of_etchant": {"ωB97M-V": 4.0, "PBE0-D3(BJ)": 5.3, "r²SCAN-D4": 4.9, "LC-ωPBE-D3(BJ)": 4.4, "ωB97M-V in C-PCM": 1.3}}, {"celsius": 80, "barrier_by_ωB97M-V_kJ_per_mol": 50.2, "log10_of_the_rate_per_second_with_1_mol_per_L_of_etchant": {"ωB97M-V": 5.4, "PBE0-D3(BJ)": 6.4, "r²SCAN-D4": 6.2, "LC-ωPBE-D3(BJ)": 5.7, "ωB97M-V in C-PCM": 3.2}}], "net_reaction": {"about": "That bond's reaction with the neutral reagent, between separate molecules in the continuum with no explicit water, each at 1 mol/L but for water, which is pure. Against eight measured equilibria, ωB97M-V's net reactions are 28 kJ/mol (109%) too favourable for the four in which HF replaces a borate's OH, and 6 (47%) off on average for the rest.", "smiles": "O + [O]=[Ta]([OH])([OH])[O][Ta](=[O])([OH])[OH] >> [O]=[Ta]([OH])([OH])[OH] + [O]=[Ta]([OH])([OH])[OH]", "free_energy_at_25_C_kJ_per_mol": {"ωB97M-V": 5.1, "PBE0-D3(BJ)": 6.6, "r²SCAN-D4": 5.2, "LC-ωPBE-D3(BJ)": 6.6, "CCSD(T)": 13.6, "ωB97M-V in C-PCM": 5.5}, "energy_without_thermal_terms_by_ωB97M-V_kJ_per_mol": 28.0}, "starts_in_the_search": 10992, "doubts": ["Some of these results are doubtful; see the notes after them."], "series": ["MO(OH)₂–OMO(OH)₂, in which what changes is the element M", "TaO(OH)₂–OTaO(OH)₂ with each etchant"], "structures_ang": {"the separate cluster": ["O -0.142 1.440 -2.378", "Ta -0.532 1.682 -0.681", "O -2.404 2.093 -0.513", "O 0.510 3.146 0.005", "O -0.118 0.062 0.274", "Ta 0.558 -1.716 0.570", "O 1.246 -2.305 -0.937", "O -0.866 -2.887 1.118", "O 1.922 -1.690 1.924", "H -3.028 2.115 -1.255", "H 1.171 3.635 -0.509", "H -1.169 -3.655 0.610", "H 2.852 -1.922 1.772"], "the reactants' complex": ["O -1.609 2.870 -0.497", "Ta -1.480 1.177 0.034", "O 0.072 1.471 1.604", "O -2.679 1.301 1.626", "O 0.126 0.564 -0.912", "Ta 1.583 -0.735 -0.921", "O 2.192 0.381 0.690", "O 3.470 -1.343 -1.056", "O 0.757 -2.198 -0.288", "O -2.788 0.411 -1.228", "O 1.517 -0.765 -2.917", "O -1.386 -1.083 0.905", "H 0.972 1.047 1.374", "H -2.695 0.580 2.271", "H 4.218 -0.745 -1.198", "H -2.917 -0.549 -1.218", "H 2.958 0.069 1.192", "H 0.702 -0.452 -3.335", "H -0.153 1.240 2.518", "H -2.196 -1.613 0.871", "H -0.666 -1.629 0.484"], "saddle 1": ["O -0.394 -0.255 -2.294", "Ta -0.036 1.290 -1.492", "O -1.348 2.594 -2.136", "O 1.407 2.069 -2.566", "O 1.121 0.821 0.000", "Ta 0.484 -1.854 1.306", "O 0.288 -3.330 2.272", "O -1.432 -1.047 1.357", "O 0.095 -2.399 -0.540", "O -1.510 1.179 0.151", "O 2.453 -1.831 1.065", "O 0.767 -0.240 2.512", "H -1.754 3.273 -1.578", "H 2.150 1.529 -2.875", "H -2.088 -1.615 0.926", "H -1.513 0.281 0.673", "H -2.427 1.380 -0.093", "H 2.856 -1.077 0.609", "H 0.998 0.824 0.973", "H -0.034 0.103 2.936", "H -0.082 -1.695 -1.207"], "the products' complex": ["O 0.066 2.885 -2.262", "Ta -0.149 1.640 -0.722", "O -1.723 0.607 -0.484", "O -0.828 3.195 0.235", "O 1.190 1.277 0.586", "Ta 0.229 -2.302 0.837", "O 0.473 -4.026 1.190", "O -0.446 -1.670 2.606", "O 0.778 -2.146 -1.039", "O 0.654 0.395 -2.036", "O 1.917 -1.227 1.239", "O -1.663 -1.969 0.136", "H -1.720 -0.386 -0.302", "H -0.883 4.141 0.045", "H -0.219 3.801 -2.131", "H -0.662 -0.735 2.743", "H 0.938 0.607 -2.935", "H 2.105 -1.129 2.185", "H 1.530 0.354 0.783", "H 0.766 -1.267 -1.486", "H -2.353 -2.045 0.812"]}, "notes_on_the_results": {"doubts": ["The highest point of the climb is the products' complex, and no saddle, so the barrier is only a rough one."]}, "run_times": ["search by a learned potential (OrbMol-v2) plus a model of solvation, 6 runs (8 to 21 atoms): 68 to 921 s each on 16 vCPUs (AMD EPYC, Intel Xeon).", "convergence of saddles, with the descents to their ends, by B3LYP-D4 in C-PCM water, in PySCF, 2 runs (21 atoms): 758 to 800 s each on 8 vCPUs (AMD EPYC, Intel Xeon).", "relaxation of the lowest candidates by B3LYP-D4 in C-PCM water, in PySCF, 4 runs (13 to 21 atoms): 372 to 717 s each on 8 vCPUs (AMD EPYC, Intel Xeon).", "vibrations by B3LYP-D4 in C-PCM water, in PySCF, 4 runs (13 to 21 atoms): 232 to 1,252 s each on 16 vCPUs (AMD EPYC).", "def2-TZVPD single points in PySCF, in four functionals in SMD water, and in ωB97M-V also in C-PCM and a vacuum, 9 runs (3 to 21 atoms): 18 to 1,407 s each on 4 vCPUs (AMD EPYC, Intel Xeon).", "relaxation of the lowest candidates by B3LYP-D4 in C-PCM water, in PySCF, 3 runs (3 to 8 atoms): 17 to 63 s each on 4 vCPUs (AMD EPYC).", "vibrations by B3LYP-D4 in C-PCM water, in PySCF, 3 runs (3 to 8 atoms): 7 to 147 s each on 4 vCPUs (AMD EPYC).", "search by a learned potential (OrbMol-v2) plus a model of solvation, 2 runs (3 to 8 atoms): 10 to 170 s each on 4 vCPUs (AMD EPYC)."]}